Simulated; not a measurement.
{"material": "amorphous Si₉₅P₅ oxide", "family": "silicate glasses and oxynitrides", "design": {"base": "Si", "second": "P", "second_percent": 5, "third": null, "third_percent": 0, "fourth": null, "fourth_percent": 0, "nitrogen": 0}, "nominal_atomic_percent": {"O": 66.94, "P": 1.65, "Si": 31.4}, "method": "The learned potential PET-MAD-S 1.6 cooled 6 melts of about 100 atoms (starting temperature 4200 to 4500 K) at 93 to 99 K/ps, with its pressure corrected to DFT's, to 45% of their starting temperature, and then to 300 K in a few ps. r²SCAN+rVV10 then relaxed each glass's atoms and volume at 0 K. Springs kept the hot anions from pairing. So fast a quench leaves more disorder than a real glass has, and the composition may really crystallise or unmix. VASP then calculated the cells in r²SCAN+rVV10 at one k-point, without spin. A cell counts as relaxed if no force is over 0.15 eV/Å. A learned potential proposes how the ions follow a strain or a field, and directions in which it slides are pinned. That can leave one cell's modulus a fifth too high. The moduli are Voigt's averages, an upper bound. Neighbours are counted within 1.32 times the cation's usual distance to its three nearest anions, and their means are over the cations. The mean bond length averages each kind of bond's median. The formation energy is from the elements' crystals and molecules, whose runs had their own cutoff and k-meshes, with no correction. The electrons' responses are plain r²SCAN's. The spectrum is of independent electrons on a finer mesh, with the empty bands raised by HSE06's shift. Tauc's line is fitted where α is 30,000 to 200,000 per cm, and no gap is given where it ends well below the cells' lowest transitions. The index is at 633 nm, from ε∞ in a finite field, with that spectrum's dispersion.", "check_against_measurements": {"summary": "Against measurements on dense films and bulk glasses of oxides and oxynitrides, this method's mean error, and its root-mean-square error in a change, were: density 1% low and 5% (45 cases); Young's modulus 18% low and 21% (29 cases); index 1% high and 3% (34 cases); dielectric constant κ 3% low and 37% (76 cases); Tauc gap 13% low and 23% (31 cases, and 1 with no value). Over amorphous materials of all sorts, they were 1% high and 2% for 50 bond lengths, and 1% high and 13% for 53 coordination numbers. No formation energy or thermal conductivity was compared.", "properties": {"density": {"bar": "met", "least_change_taken_as_resolved": "12%"}, "Young's modulus": {"bar": "missed, with an error in a change of 21% (23% among films), against a bar of 11% and 64% for predicting no change", "least_change_taken_as_resolved": "26%"}, "refractive index": {"bar": "missed, with an error in a change of 4.1% among films, against a bar of 3.5% and 19% for predicting no change", "least_change_taken_as_resolved": "7%"}, "dielectric constant κ": {"bar": "missed, with an error in a change of 37% (45% among films), against a bar of 15% and 90% for predicting no change", "least_change_taken_as_resolved": "45%"}, "Tauc gap": {"bar": "missed, with an error in a change of 23%, against a bar of 9% and 39% for predicting no change", "least_change_taken_as_resolved": "26%"}, "mean bond length": {"bar": "missed, with an error in a change of 2.7% among films, against a bar of 2% and 22% for predicting no change", "least_change_taken_as_resolved": "4%"}, "mean coordination number": {"bar": "missed, with an error in a change of 13% (15% among films), against a bar of 10% and 69% for predicting no change", "least_change_taken_as_resolved": "17%"}}}, "density_g_per_cm3": {"mean": 2.238, "standard_error": 0.039, "cells": 6}, "youngs_modulus_gpa": {"mean": 61.748, "standard_error": 4.064, "cells": 6}, "refractive_index": {"mean": 1.464, "standard_error": 0.013, "cells": 4}, "static_dielectric_constant": {"mean": 3.822, "standard_error": 0.141, "cells": 4}, "tauc_gap_ev": {"mean": 7.59, "standard_error": 0.352, "cells": 4}, "mean_coordination": {"mean": 3.995, "standard_error": 0.009, "cells": 6}, "mean_bond_length_angstrom": {"mean": 1.619, "standard_error": 0.001, "cells": 6}, "formation_energy_ev_per_atom": {"mean": -2.909, "standard_error": 0.01, "cells": 6}, "reuss_lower_bound_on_youngs_modulus_gpa": 50.977, "neighbours": {"O": {"P": {"number": 0.095, "median_distance_angstrom": 1.562}, "Si": {"number": 1.878, "median_distance_angstrom": 1.622}}, "P": {"O": {"number": 3.8, "median_distance_angstrom": 1.562}}, "Si": {"O": {"number": 4.005, "median_distance_angstrom": 1.622}}}, "spectrum": {"note": "Near and below the gap it includes the defect states that so fast a quench leaves.", "photon_energy_ev": [6.6, 7.1, 7.6, 8.1, 8.6, 9.1, 9.6, 10.1, 10.6], "epsilon_2": [0.002, 0.004, 0.028, 0.049, 0.189, 0.276, 0.535, 0.832, 1.126]}, "notes_on_the_results": {"remarks": ["HSE06's highest filled and lowest empty levels at Γ, which may be a defect's, lie 6.72, 6.74, 6.53, 5.60 eV apart in the cells. It puts the six levels on each side of the gap 1.15 eV further apart, on average, than r²SCAN does.", "Tauc's line is fitted to the cells' mean r²SCAN spectrum of independent electrons, raised by that much, where α is 30,000 to 200,000 cm⁻¹. α first reaches 10,000 cm⁻¹ at 7.90 eV and 100,000 cm⁻¹ at 9.35 eV.", "The cells' own indices are 1.440, 1.487, 1.486, 1.444, and those cells' mean density is 2.230 g/cm³."]}, "run_times": ["melt and quench on the learned potential PET-MAD-S 1.6 (with VASP's single points, to correct its pressure), 5 runs (100 atoms): 3,804 to 7,170 s each on 4 vCPUs (AMD EPYC, Intel Xeon).", "r²SCAN+rVV10 relaxation in VASP, 6 runs (99 to 100 atoms): 264 to 518 s each on 16 vCPUs (AMD EPYC, Intel Xeon).", "r²SCAN response to a field in VASP, 4 runs (99 to 100 atoms): 648 to 1,640 s each on 16 vCPUs (AMD EPYC, Intel Xeon).", "r²SCAN response to a field in VASP (again, by damped steps, as the Born charges had missed their sum rule), 3 runs (99 to 100 atoms): 915 to 2,924 s each on 16 vCPUs (AMD EPYC, Intel Xeon).", "r²SCAN+rVV10 force constants in VASP, 4 runs (99 to 100 atoms): 518 to 717 s each on 16 vCPUs (AMD EPYC, Intel Xeon).", "r²SCAN+rVV10 elastic constants in VASP, 6 runs (99 to 100 atoms): 817 to 1,442 s each on 16 vCPUs (AMD EPYC).", "HSE06 levels in VASP, 4 runs (99 to 100 atoms): 117 to 160 s each on 16 vCPUs (AMD EPYC).", "r²SCAN optical spectrum in VASP, 4 runs (99 to 100 atoms): 417 to 1,061 s each on 16 vCPUs (AMD EPYC).", "melt and quench on the learned potential PET-MAD-S 1.6 (99 atoms): 6,777 s on 4 vCPUs (AMD EPYC)."]}